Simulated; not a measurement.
{"material": "amorphous SiO₂/largely crystalline HfO₂ with an oxide layer of 50% Dy and 50% Po", "family": "dipole layers between amorphous silica and largely crystalline hafnia", "design": {"dopant": "Dy", "codopant": "Po", "share": 50}, "added_cations_1e14_per_cm2": {"Dy": 3.63, "Po": 3.63}, "method": "Learned potentials made this structure. NEP89 quenched the two films, and PET-MAD relaxed them, and then, with every mass set to 25 u, melted the middle of the stack at 5000 K, held it at 3200 K for 4.5 ps, cooled it to 1400 K in 9 ps and then to 100 K, and relaxed it. r²SCAN in our DFT code at 500 eV (PAW, Γ point, dipole correction) then relaxed it for up to 12 steps, towards 0.12 eV/Å. Atoms tagged 0 stayed where the potentials put them, and those tagged 2 moved as one body. The undoped stacks' and crystalline oxides' values were calculated beforehand in our DFT code, with the same PAW files. A threshold shift is the vacuum step of a blank, which is the same stack with a layer of HfO₂, less this stack's. The learned potential is poor for open 4f shells, so it melted Y in place of Dy, and only the DFT relaxation tells the two apart. There Dy is trivalent, with its 4f electrons held in the core, so their levels are left out of the gap.", "check_against_measurements": "This method missed its check: for six elements, differences between mean shifts were 0.32 V off, where 0.25 was allowed and predicting no change gives 0.44. That supports a large change's direction, and not its size. The other quantities are unchecked. Measured with Dy alone, in other stacks: about −0.25 V from a 1 nm cap, of which an unknown share reached the interface (Van Elshocht et al., Journal of Vacuum Science and Technology B 27, 209, 2009). No measured shift was compared for Po.", "limits": "There is no silicon channel, gate metal or fixed charge, and the layer was put at the interface by hand. The potentials have no explicit long-range electrostatics. PET-MAD's energies favour large dipoles more than r²SCAN's do, so it probably exaggerates differences between layers. The slab's free faces can set its gap. The melt's height is fixed by an assumed volume for each oxide, which the added thickness mostly repeats.", "note": "This is one small glass. Its step scatters from glass to glass by 0.6 to 1.2 V, depending on the layer, so only the mean of many is a prediction. A state's shares are as our DFT code divides it among the atoms, and another division would give other shares.", "caution": "Some of these results are doubtful; see the notes after them.", "zero_of_the_shifts": "The blank only adds HfO₂ to HfO₂, which should shift nothing, yet its vacuum step lies 0.26 ± 0.05 V from that of the stack with no layer, for an unknown cause. So the zero of these shifts is unsure by about that much, and those from the blank were mostly more negative than the measured ones.", "threshold_shift_of_all_cells_V": {"mean": -0.681, "standard_error": 0.073, "cells": 126, "mean_from_the_stack_with_no_layer": -0.402}, "r2SCAN": {"vacuum_step_hafnia_less_silica_eV": -0.133, "slab_gap_eV": 2.956, "highest_filled_state_shares": {"O": 0.94, "Si": 0.0, "Hf": 0.04, "Po": 0.0, "Dy": 0.02}, "lowest_empty_state_shares": {"O": 0.44, "Si": 0.02, "Hf": 0.01, "Po": 0.52, "Dy": 0.01}, "threshold_shift_V": -1.263, "largest_force_left_eV_per_angstrom": 0.083, "dopants": {"Dy": {"effective_coordination_number": 6.12, "oxygen_bond_angstrom": 2.255, "share_of_its_oxygens_on_Si": 0.3, "share_of_its_oxygens_on_Hf": 0.74}, "Po": {"effective_coordination_number": 3.01, "oxygen_bond_angstrom": 1.992, "share_of_its_oxygens_on_Si": 0.33, "share_of_its_oxygens_on_Hf": 0.5}}, "Si_O_Si_bridges": 43, "oxygens_on_one_Si": 10, "O_O_bonds": 0}, "structure_from_the_learned_potentials": {"cell_angstrom": [10.5, 10.5, 29.0], "elements": "O O Si O Si O O O O O Si Si O O O O O O O Si O O Si O O O O O Si O O O O Si O Si O Si O O Si O O O Si O O O Si O Si Si Si Si Si O O O O O O O O O Si Si Si Si O Si O Si O O O Hf O O O O O O O Hf Hf O O O O O Hf Hf O O O O O O Hf Hf O O Hf O Hf O O Hf Hf O Hf Hf O O Hf O Hf O O Hf O O O O O O Hf O Hf O O Hf O O O Hf O Hf Hf O O Hf Hf O O O O O O Po O O Dy Dy O Po Po Po Dy O O O O Dy O O", "tags": "1110110010000111110001001100101010111010100110110100000000110000011111112122121211122221112122111121111112211221122212222121222211221112112221121111111111111111111111", "positions_angstrom": [[3.956, 3.365, 10.955], [10.212, 4.716, 9.33], [1.393, 0.71, 9.164], [2.556, 7.418, 8.506], [1.083, 3.295, 13.36], [5.711, 2.461, 18.497], [2.048, 0.667, 7.679], [3.734, 3.728, 5.746], [1.353, 9.628, 9.638], [0.396, 8.59, 7.462], [4.088, 7.032, 8.156], [5.14, 9.681, 6.627], [4.251, 5.845, 7.068], [1.652, 3.914, 11.969], [3.681, 1.102, 12.497], [8.017, 4.479, 12.067], [0.274, 7.296, 9.763], [10.215, 5.868, 11.818], [7.866, 5.01, 7.357], [4.957, 4.532, 6.43], [5.914, 10.472, 7.828], [8.426, 10.39, 8.56], [1.022, 4.642, 8.319], [4.654, 8.32, 7.366], [7.966, 1.344, 10.598], [6.644, 9.485, 10.214], [7.579, 8.41, 7.657], [7.849, 2.363, 8.096], [9.267, 5.099, 12.927], [9.134, 9.117, 5.585], [1.21, 6.873, 14.017], [1.551, 3.405, 7.408], [6.903, 4.229, 9.728], [1.189, 8.236, 8.81], [6.556, 0.158, 12.584], [9.871, 6.05, 10.234], [4.393, 8.167, 12.02], [7.139, 3.821, 8.176], [3.344, 5.885, 11.493], [9.204, 5.132, 5.214], [2.767, 4.458, 10.942], [6.347, 9.361, 5.551], [3.873, 10.435, 5.954], [2.224, 4.781, 9.431], [5.773, 10.096, 16.372], [7.524, 7.031, 5.47], [6.017, 6.033, 11.634], [3.506, 6.126, 16.124], [2.306, 0.413, 6.096], [2.483, 1.419, 10.121], [7.704, 5.474, 5.808], [7.001, 9.549, 8.652], [0.225, 5.644, 5.601], [2.143, 3.384, 5.866], [7.676, 8.526, 6.032], [5.615, 3.677, 7.647], [6.231, 4.824, 5.402], [2.024, 1.841, 5.362], [4.857, 6.869, 9.557], [10.384, 1.438, 9.224], [0.423, 7.21, 5.145], [0.58, 5.734, 7.195], [1.295, 9.807, 5.43], [1.266, 4.502, 5.037], [0.193, 8.676, 5.87], [4.656, 6.822, 11.183], [7.244, 5.274, 10.88], [8.717, 1.348, 9.115], [8.278, 6.358, 10.213], [6.606, 0.461, 11.017], [5.265, 1.201, 10.442], [3.83, 1.728, 11.03], [9.151, 6.943, 22.129], [10.086, 0.342, 15.34], [7.401, 9.695, 23.902], [5.654, 8.406, 23.522], [8.712, 8.047, 18.133], [2.155, 4.423, 21.939], [7.273, 0.024, 20.051], [3.905, 2.013, 23.961], [0.905, 5.89, 16.393], [5.942, 7.888, 18.758], [3.828, 8.273, 20.066], [9.157, 3.164, 23.527], [0.402, 0.579, 22.428], [5.659, 4.414, 21.942], [0.407, 2.013, 23.956], [0.479, 0.299, 20.309], [9.534, 0.232, 18.085], [0.874, 1.68, 13.119], [9.152, 8.407, 23.521], [7.33, 6.473, 18.283], [3.898, 9.697, 23.897], [7.402, 7.255, 23.949], [0.62, 8.19, 19.578], [0.374, 8.288, 16.702], [3.9, 0.331, 20.222], [5.57, 5.327, 18.311], [7.403, 5.824, 22.422], [0.471, 1.635, 18.694], [3.917, 5.602, 20.336], [0.368, 5.586, 20.214], [5.458, 9.584, 19.79], [3.774, 3.094, 19.964], [0.302, 6.677, 18.239], [3.9, 7.257, 23.948], [3.903, 4.452, 23.894], [2.189, 9.447, 19.647], [9.234, 9.397, 16.527], [0.398, 9.698, 23.893], [3.901, 5.826, 22.422], [2.354, 4.498, 16.428], [7.461, 5.673, 20.226], [7.407, 2.011, 23.963], [3.903, 0.579, 22.434], [0.404, 4.454, 23.89], [4.05, 6.787, 18.661], [5.657, 9.665, 21.944], [2.154, 6.945, 22.124], [5.657, 3.161, 23.529], [2.156, 1.693, 22.14], [7.538, 3.091, 20.045], [5.652, 6.939, 22.132], [5.015, 10.27, 17.802], [2.15, 9.669, 21.939], [9.155, 4.418, 21.939], [2.156, 3.165, 23.525], [5.656, 1.69, 22.147], [2.104, 7.58, 15.853], [2.674, 8.986, 14.28], [9.154, 1.694, 22.143], [7.404, 0.576, 22.436], [0.492, 3.0, 20.207], [5.492, 8.846, 15.381], [2.752, 8.145, 17.76], [2.152, 8.409, 23.518], [8.398, 8.697, 14.811], [5.672, 3.97, 19.831], [0.402, 5.828, 22.417], [7.407, 4.451, 23.897], [9.147, 9.668, 21.942], [9.221, 4.168, 19.817], [2.138, 4.232, 19.894], [0.403, 7.258, 23.944], [7.318, 10.367, 16.702], [7.149, 2.737, 16.11], [2.259, 5.609, 18.424], [2.001, 0.343, 18.204], [5.095, 0.774, 15.35], [9.687, 0.577, 13.421], [1.957, 3.642, 14.651], [4.093, 3.201, 16.419], [3.764, 1.707, 18.239], [7.637, 1.69, 18.162], [9.172, 5.495, 18.229], [1.7, 8.165, 12.641], [7.058, 7.27, 14.494], [5.523, 2.811, 15.073], [4.638, 9.932, 13.432], [10.061, 3.852, 13.556], [0.005, 9.414, 12.64], [1.882, 3.077, 17.955], [8.695, 6.056, 14.058], [9.258, 9.382, 19.814], [7.052, 6.46, 16.275], [9.438, 2.859, 18.208]]}, "structure_after_r2SCAN": {"cell_angstrom": [10.5, 10.5, 29.0], "elements": "O O Si O Si O O O O O Si Si O O O O O O O Si O O Si O O O O O Si O O O O Si O Si O Si O O Si O O O Si O O O Si O Si Si Si Si Si O O O O O O O O O Si Si Si Si O Si O Si O O O Hf O O O O O O O Hf Hf O O O O O Hf Hf O O O O O O Hf Hf O O Hf O Hf O O Hf Hf O Hf Hf O O Hf O Hf O O Hf O O O O O O Hf O Hf O O Hf O O O Hf O Hf Hf O O Hf Hf O O O O O O Po O O Dy Dy O Po Po Po Dy O O O O Dy O O", "tags": "1110110010000111110001001100101010111010100110110100000000110000011111112122121211122221112122111121111112211221122212222121222211221112112221121111111111111111111111", "positions_angstrom": [[3.982, 3.38, 10.871], [10.203, 4.69, 9.306], [1.396, 0.707, 9.163], [2.556, 7.418, 8.506], [1.082, 3.226, 13.285], [5.785, 2.49, 18.339], [2.048, 0.667, 7.679], [3.734, 3.728, 5.746], [1.358, 9.626, 9.632], [0.396, 8.59, 7.462], [4.088, 7.032, 8.156], [5.14, 9.681, 6.627], [4.251, 5.845, 7.068], [1.669, 3.878, 11.909], [3.698, 1.163, 12.469], [8.055, 4.479, 12.048], [0.278, 7.284, 9.744], [10.259, 5.839, 11.764], [7.866, 5.01, 7.357], [4.957, 4.532, 6.43], [5.914, 10.472, 7.828], [8.422, 10.395, 8.55], [1.022, 4.642, 8.319], [4.654, 8.32, 7.366], [7.969, 1.339, 10.585], [6.65, 9.484, 10.209], [7.579, 8.41, 7.657], [7.849, 2.363, 8.096], [9.319, 5.101, 12.9], [9.134, 9.117, 5.585], [1.259, 6.814, 13.883], [1.551, 3.405, 7.408], [6.912, 4.223, 9.725], [1.189, 8.236, 8.81], [6.561, 0.176, 12.56], [9.879, 6.033, 10.205], [4.438, 8.17, 11.976], [7.139, 3.821, 8.176], [3.37, 5.878, 11.472], [9.204, 5.132, 5.214], [2.783, 4.458, 10.915], [6.347, 9.361, 5.551], [3.873, 10.435, 5.954], [2.222, 4.814, 9.416], [5.847, 10.1, 16.264], [7.524, 7.031, 5.47], [6.042, 6.026, 11.619], [3.554, 6.052, 15.843], [2.306, 0.413, 6.096], [2.492, 1.422, 10.099], [7.704, 5.474, 5.808], [7.001, 9.549, 8.652], [0.225, 5.644, 5.601], [2.143, 3.384, 5.866], [7.676, 8.526, 6.032], [5.615, 3.677, 7.647], [6.231, 4.824, 5.402], [2.024, 1.841, 5.362], [4.878, 6.856, 9.539], [10.388, 1.429, 9.213], [0.423, 7.21, 5.145], [0.58, 5.734, 7.195], [1.295, 9.807, 5.43], [1.266, 4.502, 5.037], [0.193, 8.676, 5.87], [4.683, 6.814, 11.166], [7.271, 5.268, 10.873], [8.722, 1.349, 9.11], [8.29, 6.354, 10.189], [6.605, 0.468, 11.0], [5.268, 1.192, 10.402], [3.843, 1.748, 10.992], [9.226, 6.942, 21.989], [10.2, 0.328, 15.243], [7.476, 9.695, 23.762], [5.729, 8.406, 23.383], [8.818, 8.007, 17.999], [2.231, 4.422, 21.799], [7.356, 0.02, 19.894], [3.98, 2.012, 23.821], [0.97, 5.863, 16.274], [6.05, 7.884, 18.658], [3.898, 8.272, 19.927], [9.232, 3.163, 23.387], [0.478, 0.578, 22.288], [5.734, 4.414, 21.802], [0.482, 2.012, 23.816], [0.548, 0.282, 20.17], [9.622, 0.195, 17.958], [0.801, 1.64, 12.969], [9.227, 8.407, 23.381], [7.4, 6.449, 18.15], [3.974, 9.696, 23.757], [7.478, 7.254, 23.809], [0.719, 8.191, 19.393], [0.452, 8.264, 16.538], [3.98, 0.331, 20.076], [5.643, 5.325, 18.157], [7.478, 5.823, 22.282], [0.545, 1.627, 18.567], [4.002, 5.587, 20.195], [0.445, 5.582, 20.04], [5.54, 9.578, 19.675], [3.841, 3.083, 19.824], [0.347, 6.656, 18.092], [3.975, 7.256, 23.808], [3.978, 4.452, 23.754], [2.261, 9.46, 19.543], [9.322, 9.378, 16.428], [0.474, 9.697, 23.753], [3.976, 5.825, 22.282], [2.421, 4.464, 16.292], [7.531, 5.662, 20.08], [7.482, 2.01, 23.824], [3.979, 0.578, 22.295], [0.48, 4.453, 23.75], [4.141, 6.788, 18.55], [5.732, 9.665, 21.804], [2.229, 6.945, 21.985], [5.732, 3.16, 23.389], [2.231, 1.692, 22.0], [7.604, 3.078, 19.915], [5.728, 6.938, 21.992], [5.092, 10.266, 17.688], [2.226, 9.668, 21.799], [9.23, 4.417, 21.799], [2.231, 3.164, 23.385], [5.731, 1.689, 22.007], [2.192, 7.538, 15.724], [2.686, 8.981, 14.144], [9.229, 1.693, 22.003], [7.48, 0.575, 22.296], [0.567, 2.992, 20.079], [5.541, 8.862, 15.257], [2.881, 8.107, 17.569], [2.227, 8.408, 23.378], [8.47, 8.775, 14.64], [5.738, 3.969, 19.694], [0.477, 5.827, 22.277], [7.483, 4.451, 23.757], [9.222, 9.668, 21.802], [9.288, 4.143, 19.684], [2.212, 4.228, 19.753], [0.479, 7.257, 23.804], [7.397, 10.335, 16.583], [7.267, 2.714, 15.99], [2.381, 5.592, 18.26], [2.072, 0.323, 18.078], [5.172, 0.805, 15.265], [9.692, 0.486, 13.37], [1.986, 3.53, 14.559], [4.167, 3.202, 16.308], [3.838, 1.7, 18.116], [7.696, 1.652, 18.077], [9.225, 5.456, 18.075], [1.715, 8.133, 12.556], [7.141, 7.334, 14.375], [5.622, 2.824, 15.018], [4.624, 9.958, 13.4], [10.092, 3.85, 13.527], [0.065, 9.376, 12.568], [1.951, 3.056, 17.831], [8.755, 6.123, 13.971], [9.345, 9.362, 19.69], [7.102, 6.523, 16.13], [9.502, 2.822, 18.089]]}, "notes_on_the_results": {"known_limit": "Where our DFT code holds a lanthanide's 4f shell in the core, it uses pslibrary's PAW files with an added f projector. That projector was set by agreement with VASP, so a repeat in VASP isn't wholly independent. "}, "run_times": ["melt and quench of 2 cells with the learned potential PET-MAD, 64 runs (166 atoms): 2,064 to 7,037 s each on 4 vCPUs (AMD EPYC, Intel Xeon).", "r²SCAN relaxation in our DFT code, 128 runs (166 atoms): 518 to 2,985 s each on 16 vCPUs (AMD EPYC, Intel Xeon).", "HSE06 single point in our DFT code, 4 runs (166 atoms): 875 to 1,582 s each on 16 vCPUs (AMD EPYC, Intel Xeon)."]}